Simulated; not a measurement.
{"formula": "CeNiC2", "space_group": "Amm2", "property": "the elastic constants, and the bulk, shear and Young's moduli", "method": {"name": "small strains, starting from the crystal as relaxed in PBE+D3", "program": "our DFT code", "run_in": "PBE+D3", "as_run": ["Our DFT code strained the relaxed crystal, in PBE+D3."], "in_general": "The cell is strained slightly along each independent direction, its atoms are relaxed, and the elastic constants are read from the stresses, in the ground state's own method and magnetic order. The moduli are Hill's means for a dense polycrystal at 0 K. They say how a perfect crystal gives at first, and nothing of when it yields or breaks. Our DFT code, VASP or ABINIT gives the forces and stresses, and our own scripts fit the constants to them. Outside our DFT code they also relax the atoms, and they correct VASP's stress for its cutoff."}, "notes": ["Our DFT code strained the relaxed crystal, in PBE+D3."], "caution": "Some of these results are doubtful; see the notes after them.", "structure": {"cell": {"a": 3.779, "b": 4.512, "c": 5.958}, "sites": [["Ce", "2a", 0, 0, 0], ["Ni", "2b", 0.5, 0, 0.3966], ["C", "4e", 0.5, 0.1542, 0.7069]], "relaxed_in": "PBE+D3", "starting_structure": "a calculated one from the Materials Project"}, "values": {"bulk_modulus_in_GPa": null, "shear_modulus_in_GPa": null, "Young's_modulus_in_GPa": null}, "notes_on_the_results": {"notes": ["Stiffness: no reliable result. A strained cell lies 1.1 meV per atom lower than it would if its stress were linear in the strain, so the stresses give no reliable elastic constants. That can happen where a strain lets an open shell's orbitals or spins settle into another state, or where the crystal is near an instability.", "A linear fit to the stresses all the same gives, in GPa, C₁₁ = 191, C₁₂ = 74.5, C₁₃ = 111, C₂₂ = 332, C₂₃ = 165, C₃₃ = 249, C₄₄ = 112, C₅₅ = 42.2, C₆₆ = 65.6 (atoms relaxed under strains of about 2%, x along a and y in the plane of a and b). Hill's mean of those gives a bulk modulus of 157 GPa and a shear modulus of 66.8 GPa. These numbers may be far off, and don't count as results."]}, "run_times": {"this_calculation": ["Our DFT code, PBE+D3 relaxation in a fixed cell for the elastic constants, 11 runs (8 atoms, 2,916 k-points, spin-polarised): from 3.6 min (5 steps) to 19 min (8 steps) on 16 vCPUs, summing to 1.7 h.", "Our DFT code, PBE+D3 single point for the elastic constants (8 atoms, 2,916 k-points, spin-polarised): 37 s on 16 vCPUs (AMD EPYC).", "Together these used 28 vCPU-hours."]}}